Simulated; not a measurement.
{"property": "XPS core-level shifts at a defect", "host": "wurtzite AlN", "formula": "AlN", "space_group": "P6_3mc", "defect": "an interstitial N", "symbol": "N_i(-1)", "charge": -1, "series": ["Core-level shifts of the host's atoms around native defects in wurtzite AlN"], "method": "Every value is calculated by DFT, and not measured, in the plane-wave PAW program VASP 6.6.1. The cell has 160 sites, on a lattice from r²SCAN in our DFT code, with one mean-value k-point, a cutoff of 410 eV and the PAW files Al_GW and N. The start is the lowest state of this charge in an earlier search of many sites, shapes and spins, in r²SCAN and HSE06. Its relaxation is in the meta-GGA r²SCAN, as a closed shell. That state's bonds, charges and core levels are used to choose at most three atoms, within 5.5 Å of the defect. On that structure, r²SCAN, the screened hybrid HSE06 and the GGA PBEsol give each one's binding energy as the difference of two total energies (ΔSCF), without and with a whole core hole. Its electron leaves the cell, the valence electrons relax, and the atoms and the other core electrons are held. The hole has no spin, and there is no spin–orbit coupling. Such an energy holds a constant of the PAW file, so only its shift is given, from a reference in the same supercell. Our own code aligns each cell with the perfect one by its far atoms' core levels, and takes out the potential of a charged defect's images, as Kumagai and Oba's point charges (Phys. Rev. B 89, 195205) in the crystal's calculated static permittivity. Bader charges are from critic2, with the smooth valence density summed in the whole density's basins, so they can differ from all-electron ones. The warm-ups start from neutral atoms' density, which in a charged cell draws a harmless warning from VASP's mixer (BRMIX).", "definitions": "A positive shift is to a higher binding energy. It's that between two peaks of one sample, with one Fermi level, in the limit of few defects. A defect that moves the Fermi level also moves all the peaks together, which isn't counted. A charged defect's own potential is counted, with no screening by free carriers or by a nearby defect of the other sign. The initial-state part is from the Kohn–Sham core level in the ground state, and the screening part is the rest, which is negative where the electrons screen the hole better than at the reference. The final state is the one that an SCF with a closed shell reached, and there are no satellites, widths or intensities. Few atoms lie beside a dilute defect, so a shift doesn't show that its peak could be seen. A small v is a vacancy.", "lab_check": "This method missed its lab check, whose mark was a mean miss of 25%. On 36 shifts of a host's atom with one or two known bonds changed, r²SCAN's mean miss was 0.63 eV, or 56% of the measured shifts' mean size (59% in HSE06 and 52% in PBEsol). Of the 34 that were measured at 0.3 eV or more, it gave 33 the right sign and 1 almost no shift, but it gave the smaller shift of Si–H in silicon the wrong sign. All are lines of O, C, Si, Ge or As, so no metal's line was checked, and none was measured at a lone defect in a bulk crystal. They are of the same bond at a surface, at an interface or in a film, where its strain, screening and charge differ. Our shift was too large in 13 of the 14 where our defect was charged (mostly O–H), and too small in 15 of the 22 where it was neutral. On 6 shifts between two forms of a guest, mostly in heavily doped or implanted samples, r²SCAN's mean miss was 2.55 eV (89%), with every sign right. Most of that miss is from two shifts in SiO₂ between forms of opposite charge, which it made about 2.5 times too large.", "known_error": "In our tests in r²SCAN, a cell about twice as large moved 35 shifts at 16 charged defects by a mean 0.02 eV (1.5% of their mean size) and at most 0.08, and 12 shifts at 6 neutral ones by a mean 0.04 eV (6%) and at most 0.15, at a deep defect in silicon. A cutoff of 600 eV with harder PAW files for the light elements moved 20 shifts by a mean 0.01 eV (0.7%). Like atoms' core levels in the perfect cells differ by up to 0.04 eV, and mostly by under 0.01, so a shift of under 0.1 eV means little. Searching 61 defects again, with three times the random moves, found a lower state at 7 of their 183 stable charges (4%).", "notes": ["In our tests on a few gas molecules, the frozen core of this PAW file for Al put two Al 2p shifts a mean 0.15 eV (12%) off all-electron ΔSCF's in PySCF."], "lines": [{"line": "N 1s", "atom": "N1", "which": "part of the defect itself, on no site of N's own or sharing one", "neighbours_in_r²SCAN": "1 N at 1.51 Å and 4 Al at 1.75 to 2.03 Å", "Bader_charge_in_r²SCAN_e": -1.64, "against": "the line of N in the perfect crystal", "shift_eV": {"r²SCAN": -0.48, "HSE06": -0.49, "PBEsol": -0.39}, "agreement_between_methods": "The three methods agree on the sign. They span 0.10 eV, or 22% of their mean size.", "parts_in_r²SCAN_eV": {"initial_state": -0.58, "screening": 0.1}, "alignment_and_images_included_in_r²SCAN_eV": -0.37, "reference_sites_in_r²SCAN": [{"neighbours": "4 Al at 1.89 to 1.90 Å", "Bader_charge_e": -2.4}]}, {"line": "Al 2p", "atom": "Al4", "which": "the Al whose bonds the defect changes most, or one of several such, which is on or near a site of its own, 2.0 Å from the nearest part of the defect", "neighbours_in_r²SCAN": "5 N at 1.86 to 2.00 Å", "Bader_charge_in_r²SCAN_e": 2.42, "against": "the line of Al in the perfect crystal", "shift_eV": {"r²SCAN": -0.65, "HSE06": -0.65, "PBEsol": -0.64}, "agreement_between_methods": "The three methods agree on the sign. They span 0.01 eV, or 2% of their mean size.", "parts_in_r²SCAN_eV": {"initial_state": -0.63, "screening": -0.02}, "alignment_and_images_included_in_r²SCAN_eV": -0.36, "reference_sites_in_r²SCAN": [{"neighbours": "4 N at 1.89 to 1.90 Å", "Bader_charge_e": 2.4}]}, {"line": "Al 2p", "atom": "Al3", "which": "of the Al at and around the defect, the one with the largest initial-state shift, which is on or near a site of its own, 1.7 Å from the nearest part of the defect", "neighbours_in_r²SCAN": "4 N at 1.75 to 1.90 Å", "Bader_charge_in_r²SCAN_e": 2.38, "against": "the line of Al in the perfect crystal", "shift_eV": {"r²SCAN": -1.14, "HSE06": -1.14, "PBEsol": -1.09}, "agreement_between_methods": "The three methods agree on the sign. They span 0.05 eV, or 4% of their mean size.", "parts_in_r²SCAN_eV": {"initial_state": -1.09, "screening": -0.05}, "alignment_and_images_included_in_r²SCAN_eV": -0.36, "reference_sites_in_r²SCAN": [{"neighbours": "4 N at 1.89 to 1.90 Å", "Bader_charge_e": 2.4}]}], "structure_in_r²SCAN": {"shape": "One N lies 0.91 Å from a 4-fold site of N, with 1 N at 1.51 Å and 4 Al at 1.75 to 2.03 Å. Of the host's other atoms, these have drawn apart: N–Al from 1.89 to 2.89 Å.", "largest_force_eV_per_Å": 0.01, "triplet_above_the_closed_shell_at_this_structure_and_k_point_eV": 4.5, "nearest_and_most_shifted_atoms": {"columns": "atom, x, y and z (Å from the defect's middle), Bader charge (e), and initial-state shift (eV; Al 2p and N 1s) from its own site in the perfect crystal, or for one of the defect's own atoms from its reference", "rows": ["N1 0.000 0.000 0.000 -1.64 -0.58", "N2 0.787 -0.473 -1.195 -1.61 -0.64", "Al3 -1.514 0.872 -0.085 +2.38 -1.09", "Al4 1.867 0.689 -0.221 +2.42 -0.63", "Al5 0.263 -0.160 1.991 +2.42 -0.44", "Al6 0.337 -1.987 -0.225 +2.42 -0.62", "N7 -1.415 0.815 1.811 -2.37 -0.92", "N8 1.937 0.738 1.696 -2.39 -0.89", "N9 0.327 -2.063 1.690 -2.39 -0.86", "Al10 0.353 -0.213 -2.925 +2.39 -0.76", "N11 -2.878 -0.150 -0.842 -2.40 -0.40", "N12 -1.321 2.570 -0.838 -2.40 -0.39", "N13 1.834 2.486 -0.848 -2.40 -0.35", "N14 -1.238 -2.849 -0.852 -2.40 -0.35", "Al15 0.279 3.374 -0.238 +2.40 -0.28", "Al16 -2.783 -1.940 -0.245 +2.40 -0.28", "N17 3.481 -0.177 -0.825 -2.39 -0.76", "N18 1.895 -2.953 -0.824 -2.39 -0.75"]}, "primitive_cell_Å": ["3.1071 0.0000 0.0000", "-1.5536 2.6908 0.0000", "0.0000 0.0000 4.9789"], "supercell_matrix": [[-4, 0, 0], [1, -2, 2], [2, 5, 0]], "nearest_image_Å": 12.4}, "run_times": ["r²SCAN relaxation in VASP, with core levels and a triplet's single point (161 atoms): 391 s on 16 vCPUs (AMD EPYC).", "r²SCAN relaxation of the perfect cell in VASP, with core levels (160 atoms): 205 s on 16 vCPUs (AMD EPYC).", "r²SCAN single point in VASP, and its Bader charges in critic2, 2 runs (160 to 161 atoms): 221 to 245 s each on 16 vCPUs (AMD EPYC, Intel Xeon).", "r²SCAN single points without a core hole and with each, in VASP, from a semilocal warm-up, 3 runs (160 to 161 atoms): 252 to 562 s each on 16 vCPUs (AMD EPYC).", "HSE06 single point without a core hole, in VASP, from a semilocal warm-up, 2 runs (160 to 161 atoms): 445 to 627 s each on 16 vCPUs (AMD EPYC, Intel Xeon).", "HSE06 single point with a core hole, in VASP, from a semilocal warm-up, 5 runs (160 to 161 atoms): 347 to 626 s each on 16 vCPUs (AMD EPYC, Intel Xeon).", "PBEsol single points without a core hole and with each, in VASP, from a semilocal warm-up, 3 runs (160 to 161 atoms): 89 to 214 s each on 16 vCPUs (AMD EPYC, Intel Xeon).", "PBEsol single point without a core hole, in VASP, from a semilocal warm-up (160 atoms): 59 s on 16 vCPUs (Intel Xeon)."]}